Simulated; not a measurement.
{"formula": "C10H10Cu2O12", "space_group": "P2_1/c", "property": "relaxed structure and formation energy", "method": {"name": "r²SCAN+rVV10", "program": "dft", "known_error": "On molecular and organic crystals with hydrogen in our tests, none with a Hubbard U, it put 14 formation energies 0.1 eV per atom below their measured enthalpies, and made volumes 5% too small, on average. Its competing phases and elements may have used any of our builds. Put on one zero, their energies agreed within 0.13 meV per atom in nine of ten, but about one magnetic run in fifty ended in another state."}, "notes": ["The hull is built from a list of measured and predicted phases of these elements, in the same method. Most of those were relaxed by a learned potential and then loosely by DFT, which in a few left the potential's cell as it was.", "The formula unit of a net moment is CuH₅C₅O₆.", "In our tests the cohesive energies of 22 transition metals missed by 0.4 eV per atom on average, and a compound carries its elements' errors in proportion.", "The formation energy leaves out zero-point energy, which matters with so much hydrogen.", "An organic compound can lie far above the hull and still keep, since its bonds change only over high barriers.", "The groups are judged by their atoms' distances, and leave out bonds to metals.", "A label such as H1 counts that element's sites, in the structure's order.", "The formation energy is relative to fcc Cu, H₂ molecules, graphite and O₂ molecules.", "Our list of phases has no other structure of this formula, so none was compared.", "r²SCAN binds monovalent Cu in oxides too weakly against divalent Cu and the metal, by about 0.1 eV for each Cu atom in our test against measurement. So it makes Cu₂O unstable against CuO and Cu, though the real one is stable.", "Without a U, the gap in r²SCAN+rVV10 of a compound with moments on an open d shell can be several times too narrow.", "r²SCAN+rVV10 can choose the wrong magnetic order, or give one to a crystal that really has none."], "caution": "Some of these results are doubtful; see the notes after them.", "structure": {"cell": {"a": 5.084, "b": 16.351, "c": 8.766, "beta": 115.3}, "sites": [["Cu", "4e", 0.027, 0.1672, 0.3709], ["H", "4e", 0.0649, 0.093, 0.6334], ["H", "4e", -0.0274, 0.69, 0.8505], ["H", "4e", 0.3753, 0.0531, 0.5529], ["H", "4e", 0.3882, 0.602, 0.636], ["H", "4e", 0.4127, 0.613, 0.9839], ["C", "4e", 0.0612, 0.083, 0.0315], ["C", "4e", 0.1042, 0.1732, 0.0563], ["C", "4e", 0.2164, 0.5573, 0.5779], ["C", "4e", 0.2811, 0.0253, 0.1097], ["C", "4e", 0.4148, 0.5507, 0.2771], ["O", "4e", 0.1134, 0.2128, 0.9367], ["O", "4e", 0.0451, 0.6419, 0.926], ["O", "4e", 0.1044, 0.2074, 0.1865], ["O", "4e", 0.2365, 0.499, 0.1841], ["O", "4e", 0.3896, 0.0909, 0.47], ["O", "4e", 0.3571, 0.6257, 0.2839]], "relaxed_in": "r²SCAN+rVV10", "before_relaxation": {"source": "a measured one from the Crystallography Open Database", "space_group": "P2_1/c", "cell": {"a": 5.259, "b": 16.342, "c": 9.063, "beta": 117.14}, "sites": [["Cu", "4e", 0.0169, 0.1672, 0.3707], ["H", "4e", 0.008, 0.0901, 0.628], ["H", "4e", 0.021, 0.675, 0.846], ["H", "4e", 0.338, 0.062, 0.545], ["H", "4e", 0.3676, 0.5916, 0.6355], ["H", "4e", 0.467, 0.612, 0.982], ["C", "4e", 0.0507, 0.0843, 0.0264], ["C", "4e", 0.0787, 0.1755, 0.0495], ["C", "4e", 0.2196, 0.5546, 0.5807], ["C", "4e", 0.275, 0.0286, 0.1082], ["C", "4e", 0.4249, 0.5558, 0.2784], ["O", "4e", 0.0525, 0.215, 0.923], ["O", "4e", 0.0783, 0.6352, 0.916], ["O", "4e", 0.1062, 0.2074, 0.1808], ["O", "4e", 0.2505, 0.5053, 0.1821], ["O", "4e", 0.3579, 0.0958, 0.4779], ["O", "4e", 0.367, 0.6296, 0.2881]]}}, "values": {"formation_energy_eV_per_atom": -0.772, "energy_above_hull_meV_per_atom": 126, "cohesive_energy_eV_per_atom": 4.97, "band_gap_eV": 1.51, "gap_is_direct": true, "least_direct_gap_eV": 1.51, "density_g_per_cm3": 2.26, "volume_Å3_per_atom": 9.69, "magnetic_order": "antiferromagnetic", "kind_of_order_is_decided_in_this_method": false, "net_moment_μB_per_formula_unit": 0.0, "covalent_groups_of_non_metals_per_formula_unit": {"H2O": 4, "C10H2O8": 1}, "dimensions_of_bonding": 3, "is_polar": false, "nearest_neighbours_Å": {"H–O": 0.98, "H–C": 1.08, "C–O": 1.25, "C–C": 1.39, "Cu–O": 1.93}, "neighbours": {"Cu": "5 O at 1.93 to 2.08 Å [CuO₅ trigonal bipyramid]", "H1 and H2": "1 O at 0.99 Å, facing 1 O at 1.70 to 1.72 Å (O–H···O 153 to 165°)", "H3 and H5": "1 O at 0.98 Å, facing 1 O at 1.78 to 1.80 Å (O–H···O 161 to 170°)", "H4": "1 C at 1.08 Å", "C1 and C4": "3 C at 1.39 to 1.50 Å", "C2 and C5": "2 O at 1.25 to 1.27 Å (123 to 124° apart) and 1 C at 1.49 to 1.50 Å", "C3": "1 H at 1.08 Å and 2 C at 1.39 Å (C–C–C 121°)", "O1, O3 and O6": "1 C at 1.25 to 1.27 Å and 1 Cu at 1.93 to 2.04 Å (C–O–Cu 119 to 133°)", "O2 and O5": "2 H at 0.98 to 0.99 Å (108 to 109° apart) and 1 Cu at 2.01 to 2.08 Å", "O4": "1 C at 1.25 Å"}, "lowest_mixture_of_other_formulas": [{"formula": "H2O", "space_group": "R-3", "share_of_atoms": 0.441, "formation_energy_eV_per_atom": -1.067, "structure_is_from": "the Materials Project"}, {"formula": "CO2", "space_group": "Pa-3", "share_of_atoms": 0.309, "formation_energy_eV_per_atom": -1.384, "structure_is_from": "the Materials Project"}, {"formula": "C", "share_of_atoms": 0.191}, {"formula": "Cu", "share_of_atoms": 0.059}], "energy_above_that_mixture_meV_per_atom": 126}, "measured": ["Measured at 298 K: a = 5.259 Å, b = 16.342 Å, c = 9.063 Å and β = 117.14° (Ling, Acta Crystallographica E, 2007; COD 2216401). The relaxed volume is 5.0% smaller. In the measured cell, the relaxed fractional coordinates put every atom but H within 0.29 Å of its measured place, and every H within 0.37 Å. A measured place of H is often rough, above all where it was found with X-rays, which hardly see H and put it too near the atom that it is bonded to.", "Measured: volume 10.19 Å³/atom (298 K, diffraction)."], "notes_on_the_results": {"notes": ["DFT reaches this structure both by itself and after a learned potential has taken the relaxation's first steps. No distortion of lower symmetry was looked for, except any that an order of spins or orbitals brings, so the crystal may be unstable against one.", "The lowest orders that were compared lie within 1 meV per magnetic atom of each other, so in this method the crystal would order only below about 10 K, if at all, unless other pairs of spins couple more strongly.", "The magnetic order is undecided, since the lowest states are too close to rank with confidence.", "The band gap is direct, at the zone-boundary point k = (0.5, 0, 0). The valence bands are as high at a point near k = (0.26, 0.09, 0.28), to within 0.01 eV. Here k is in the reciprocal axes of the conventional cell."]}, "run_times": {"relaxation_and_ground_state": ["The learned potential PET-MAD, first guess at the structure, which DFT may not use (68 atoms): 42 s on 4 vCPUs (AMD EPYC).", "r²SCAN+rVV10 single point, 24 runs: from 9 s (68 atoms, 10 k-points, light settings) to 2.2 min (68 atoms, 72 k-points, spin-polarised) on 16 vCPUs (AMD EPYC), summing to 13 min.", "r²SCAN+rVV10 relaxation, 2 runs (68 atoms, 18 k-points, spin-polarised): 54 s (9 steps) and 57 s (10 steps) on 16 vCPUs (AMD EPYC).", "r²SCAN+rVV10 single point with band energies, 2 runs (68 atoms, 72 k-points, spin-polarised): 2.3 min (bands at 46 k-points) and 2.7 min (bands at 39 k-points) on 16 vCPUs (AMD EPYC).", "Together these used 5.3 vCPU-hours."]}}